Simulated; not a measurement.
{"formula": "GaMoO4F", "space_group": "P4/nmm", "property": "relaxed structure and formation energy", "method": {"name": "r²SCAN", "program": "dft", "known_error": "On oxides and halides in our tests, it missed measured formation enthalpies by 0.07 eV per atom and volumes by 1% on average. Its competing phases and elements may have used any of our builds. Put on one zero, their energies agreed within 0.13 meV per atom in nine of ten, but about one magnetic run in fifty ended in another state."}, "notes": ["A learned potential took the relaxation's first steps, and DFT finished it. No distortion of lower symmetry was looked for, except any that an order of spins or orbitals brings, so the crystal may be unstable against one.", "The hull is built from a list of measured and predicted phases of these elements, in the same method. Most of those were relaxed by a learned potential and then loosely by DFT, which in a few left the potential's cell as it was.", "In our tests the cohesive energies of 22 transition metals missed by 0.4 eV per atom on average, and a compound carries its elements' errors in proportion.", "Our list of phases has no other structure of this formula, so none was compared.", "In a wide-gap oxide of Ti, V, Nb, Ta, Mo or W, the gap in r²SCAN is typically 0 to 15% below the measured edge of absorption, by our tests."], "structure": {"origin_choice": 2, "cell": {"a": 6.774, "c": 3.977}, "sites": [["Ga", "2c", 0.25, 0.25, 0.2578], ["Mo", "2a", 0.75, 0.25, 0], ["O", "8i", 0.25, 0.5345, 0.2478], ["F", "2c", 0.25, 0.25, 0.7467]], "relaxed_in": "r²SCAN", "before_relaxation": {"source": "a calculated one from the Open Quantum Materials Database", "space_group": "P4/nmm", "origin_choice": 2, "cell": {"a": 6.733, "c": 4.01}, "sites": [["Ga", "2c", 0.25, 0.25, 0.2704], ["Mo", "2a", 0.75, 0.25, 0], ["O", "8i", 0.25, 0.5353, 0.2566], ["F", "2c", 0.25, 0.25, 0.7569]]}}, "values": {"formation_energy_eV_per_atom": -2.217, "energy_above_hull_meV_per_atom": 19, "cohesive_energy_eV_per_atom": 5.18, "band_gap_eV": 3.42, "gap_is_direct": false, "least_direct_gap_eV": 3.53, "density_g_per_cm3": 4.52, "volume_Å3_per_atom": 13.04, "magnetic_order": "none", "dimensions_of_bonding": 3, "is_polar": false, "nearest_neighbours_Å": {"Mo–O": 1.76, "Ga–O": 1.93, "Ga–F": 1.94}, "neighbours": {"Ga": "4 O at 1.93 Å and 2 F at 1.94 and 2.03 Å [GaO₄F₂ octahedron]", "Mo": "4 O at 1.76 Å [MoO₄ tetrahedron]", "O": "1 Mo at 1.76 Å and 1 Ga at 1.93 Å (Mo–O–Ga 147°)", "F": "2 Ga at 1.94 and 2.03 Å (180° apart)"}, "shortest_distances_of_other_pairs_Å": {"Ga–Mo": 3.54, "Ga–Ga": 3.98, "Mo–Mo": 3.98}, "lowest_mixture_of_other_formulas": [{"formula": "Ga2Mo3O12", "space_group": "Pbcn", "share_of_atoms": 0.809, "formation_energy_eV_per_atom": -2.079, "structure_is_by_analogy": true}, {"formula": "GaF3", "space_group": "R-3c", "share_of_atoms": 0.191, "formation_energy_eV_per_atom": -2.903, "structure_is_from": "the Materials Project"}], "energy_above_that_mixture_meV_per_atom": 19}, "notes_on_the_results": {"notes": ["Through its 4 O and 2 F, Ga shares corners with 2 Ga (Ga–F–Ga 180°) and 4 Mo. Through its 4 O, Mo shares corners with 4 Ga.", "The formation energy is relative to α-Ga, bcc Mo, O₂ molecules and F₂ molecules.", "No moments survive from a start with parallel spins.", "The band gap is indirect, from Γ to a point near k = (0, 0, 0.3). The least direct gap lies at Γ. Here k is in the reciprocal axes of the conventional cell."]}, "run_times": {"relaxation_and_ground_state": ["The learned potential PET-MAD, first guess at the structure, which DFT may not use (14 atoms): 12 s on 4 vCPUs (AMD EPYC).", "r²SCAN single point, 2 runs (14 atoms): 11 s (48 k-points, spin-polarised) and 16 s (192 k-points) on 4 vCPUs (AMD EPYC).", "r²SCAN relaxation (14 atoms, 48 k-points, 7 steps): 16 s on 4 vCPUs (AMD EPYC).", "r²SCAN single point with band energies, 2 runs (14 atoms, 48 k-points): 7 s (bands at 9 k-points) and 10 s (bands at 54 k-points) on 4 vCPUs (AMD EPYC).", "Together these used 4.8 vCPU-minutes."]}}